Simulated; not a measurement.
{"series": "Ru(acac)2(CO)* (acac is acetylacetonate, C5H7O2), on the clean faces of conductors", "what_changes": "the face", "about": "These values are gathered from the members' own records, and the series may have further members that aren't given here. A pair of members is compared in the methods that have both. The methods disagree on it if two put it in opposite orders, each by more than any stated margin, and it's otherwise too close to tell if one is within that margin. Signs are counted likewise. A percentage is null where the mean size is within the margin. Agreement between methods doesn't show that they're right.", "quantities": [{"quantity": "the energy of Ru(solid) + 11 CH4(g) + 5 H2O(g) → Ru(acac)2(CO)* + 20 H2(g), in eV", "methods_and_checks": ["Plane-wave PAW DFT. rev-vdW-DF2 made the structures and vibrations, from starts that learned potentials proposed, and r²SCAN+rVV10, optB88-vdW and RPBE are single points on those structures. optB88-vdW is close kin to rev-vdW-DF2, so their agreement shows little, and RPBE has no dispersion, so it binds large fragments too weakly. A star marks what is adsorbed. Each fragment is alone in its cell on a clean face, where a film that grows is crowded and rough. Energies are electronic, with no zero-point energy unless they say so. Against 9 binding energies of H, O and small molecules on Ru, Rh and Ir, derived from measurements, the mean absolute error was 0.33 eV (29% of the mean size) in rev-vdW-DF2, 0.49 (43%) in r²SCAN+rVV10, 0.33 (29%) in optB88-vdW and 0.29 (25%) in RPBE. In rev-vdW-DF2, all of them were too strong. RPBE's error is mostly that of NH₃ and two alkanes, which it binds too weakly or not at all. In rev-vdW-DF2, 7 differences between them of over 0.2 eV (0.61 on average) were 25% off, and 100% had the right sign. So rev-vdW-DF2 missed our pass mark (0.2 eV and 25%, with differences under 50% off and 85% right in sign). Trends between faces are barely tested. No measured case had a halogen, a precursor or a large ligand, or was on Mo or a compound. In all 26 whole reactions that were checked against tabulated enthalpies (of metal halides, carbonyls and RuO₄), all four methods put the way from the gaseous precursor to the film too far uphill, by a mean 1.6 to 1.9 eV a molecule (47% to 57% of the mean size). Their spread doesn't show this error, and how it's shared among the steps is unknown."], "members": [{"member": "CsCl-type RuSi(110)", "rev-vdW-DF2": 11.02, "r²SCAN+rVV10": 12.28, "optB88-vdW": 10.45, "RPBE": 15.48}, {"member": "Ru(0001)", "rev-vdW-DF2": 9.4, "r²SCAN+rVV10": 10.14, "optB88-vdW": 9.04, "RPBE": 15.18}, {"member": "Ru(10-11)", "note": "In DFT 1 of its 4 starts didn't stay whole, and the lowest of those became Ru(acac)2* + CO*, so this minimum may be a high and short-lived one, whose energy is no guide to how strongly the face binds it.", "rev-vdW-DF2": 8.31, "r²SCAN+rVV10": 9.06, "optB88-vdW": 8.0, "RPBE": 14.14}, {"member": "Ru(10-15)", "rev-vdW-DF2": 7.95, "r²SCAN+rVV10": 8.81, "optB88-vdW": 7.49, "RPBE": 13.14}, {"member": "RuAl(100)", "note": "In DFT 1 of its 4 starts didn't stay whole, and the lowest of those became Ru(acac)(CO)* + acac*, so this minimum may be a high and short-lived one, whose energy is no guide to how strongly the face binds it.", "rev-vdW-DF2": 7.46, "r²SCAN+rVV10": 8.99, "optB88-vdW": 6.62, "RPBE": 11.56}, {"member": "RuAl(110)", "rev-vdW-DF2": 9.39, "r²SCAN+rVV10": 10.45, "optB88-vdW": 8.99, "RPBE": 14.79}], "agreement": {"margin": 0.05, "all methods but RPBE": {"on_each_member's_sign": {"agree": 6, "disagree": 0}, "on_each_pair's_order": {"agree": 13, "disagree": 1, "too_close_to_tell": 1}}, "all methods": {"on_each_member's_sign": {"agree": 6, "disagree": 0}, "on_each_pair's_order": {"agree": 13, "disagree": 2}}, "r²SCAN+rVV10 against rev-vdW-DF2": {"on_each_member's_sign": {"agree": 6, "disagree": 0}, "on_each_pair's_order": {"agree": 13, "disagree": 1, "too_close_to_tell": 1}, "mean_difference": 1.03, "mean_absolute_difference_as_percent_of_the_mean_size": 11.6, "mean_absolute_difference_in_changes_between_members_as_percent_of_their_mean_size": 24.5}, "optB88-vdW against rev-vdW-DF2": {"on_each_member's_sign": {"agree": 6, "disagree": 0}, "on_each_pair's_order": {"agree": 14, "disagree": 0, "too_close_to_tell": 1}, "mean_difference": -0.49, "mean_absolute_difference_as_percent_of_the_mean_size": 5.5, "mean_absolute_difference_in_changes_between_members_as_percent_of_their_mean_size": 14.4}, "RPBE against rev-vdW-DF2": {"on_each_member's_sign": {"agree": 6, "disagree": 0}, "on_each_pair's_order": {"agree": 14, "disagree": 0, "too_close_to_tell": 1}, "mean_difference": 5.13, "mean_absolute_difference_as_percent_of_the_mean_size": 57.5, "mean_absolute_difference_in_changes_between_members_as_percent_of_their_mean_size": 55.2}}}]}